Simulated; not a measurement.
{"formula": "Ti2VCo", "space_group": "Fm-3m", "property": "Bader charges", "method": {"name": "r²SCAN, with Bader's analysis of the density", "program": "our DFT code", "known_error": "In our tests on over 100 crystals, our DFT code's and VASP's mean charges of an element differed by 0.01 e in the median, and by about 0.3 e at most, in perchlorates, where our DFT code's match a calculation with all the electrons."}, "notes": ["A Bader charge is not an oxidation state: in a salt it's usually smaller, and in an alloy it also counts how the atoms share the space.", "Our own script averages the atoms' charges, and gives any maximum of the density on a bond between two like atoms of a non-metal or metalloid to those atoms.", "Electrons between the atoms, as in an electride, count as an atom's unless the density has a maximum there.", "The remaining notes are on the crystal's structure and ground state.", "r²SCAN puts the magnetic metals Cr, Fe and Co too low in energy beside many of their compounds, so one that has been made can seem unstable, most of all where that element is among its competing phases.", "r²SCAN can give a metal moments that are too large, or that the real one lacks, and can choose the wrong order."], "caution": "The crystal's structure or ground state is in some doubt; see the notes after the results.", "structure": {"cell": {"a": 6.123}, "sites": [["Ti", "8c", 0.25, 0.25, 0.25], ["V", "4a", 0, 0, 0], ["Co", "4b", 0.5, 0.5, 0.5]], "relaxed_in": "r²SCAN", "starting_structure": "a calculated one from the Alexandria database"}, "values": {"mean_charges_e": {"Ti": 1.04, "V": -0.23, "Co": -1.86}, "mean_basin_volumes_Å3": {"Ti": 11.2, "V": 15.4, "Co": 19.6}}, "ground_state": {"method": "r²SCAN", "program": "our DFT code", "energy_above_hull_meV_per_atom": 54, "magnetic_order": "ferrimagnetic", "kind_of_order_is_decided_in_this_method": false}, "notes_on_the_results": {"notes": ["The remaining notes are on the crystal's structure and ground state.", "Another structure of this formula, one from Alexandria in space group P4/mmm, lies 47 meV per atom below the crystal.", "The magnetic order is undecided, since the lowest states are too close to rank with confidence."]}, "run_times": {"this_property": ["Our DFT code, r²SCAN single point with Bader charges (4 atoms, 15×15×15 k-mesh, spin-polarised): 22 s on 4 vCPUs (AMD EPYC)."]}}